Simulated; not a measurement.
{"formula": "Hf3ZrCu2", "space_group": "P4mm", "property": "optical response and colour of a metal", "method": {"name": "r²SCAN", "program": "dft", "known_error": "In our tests on 21 metals, its reflectance near 633 nm missed the measured one by 4 percentage points in the median, but by 19 to 28 in copper, TiN and AuAl₂, and in an earlier test by 38 in VN."}, "notes": ["The spectrum is that of independent particles, without local fields or spin–orbit coupling. The free electrons' damping isn't calculated, but taken as 0.1 eV. The transitions between bands are smeared by 0.1 eV, and their lifetimes, which would smooth peaks and dips, are left out.", "A reflectance is a flat surface's at normal incidence, and the colour is that of its mirror reflection in daylight. They and ε are means over polarisations. The film is free-standing and has that mean ε, and the sunlight is AM1.5G. The sphere is far smaller than the wavelength, and a value for a range is a mean over photon energy. The dip is the lowest clear local minimum from 390 to 750 nm, and its place is only rough.", "r²SCAN puts the filled d bands of Cu too high, so any transitions from them begin too low, in a true metal by some tenths of an eV.", "The lowest plasmon is taken as the first energy at which ε₁ rises through zero with an ε₂ under 2, or under 5 if that zero is sharp. The strongest peak of energy loss can lie far higher. Over 8 eV ε₁ often grazes zero, so the plasmon can be many eV wide, and another zero could have counted. Its energy hasn't been tested against measurement."], "structure": {"cell": {"a": 3.17, "c": 11.177}, "sites": [["Hf", "1a", 0, 0, 0], ["Hf", "1a", 0, 0, 0.3083], ["Hf", "1b", 0.5, 0.5, 0.4952], ["Zr", "1b", 0.5, 0.5, 0.8087], ["Cu", "1a", 0, 0, 0.645], ["Cu", "1b", 0.5, 0.5, 0.1524]], "relaxed_in": "r²SCAN", "starting_structure": "a calculated one from the Open Quantum Materials Database"}, "values": {"unscreened_plasma_energy_of_free_electrons_eV": 3.43, "least_unscreened_plasma_energy_over_polarisations_eV": 2.76, "polarisation_of_plasmon_and_onset": "across c", "lowest_plasmon_eV": 15.66, "interband_onset_eV": null, "reflectance_percent": {"450 nm": 57, "550 nm": 52, "633 nm": 53, "650 nm": 54}, "permittivity_at_633_nm": {"ε1": 1.8, "ε2": 19}, "dip_in_reflectance": {"wavelength_nm": 610, "reflectance_percent": 52}, "interband_ε2": {"0.5 eV": 65, "0.75 eV": 45, "1 eV": 38, "1.25 eV": 31, "1.5 eV": 27, "2 eV": 19, "3 eV": 16, "5 eV": 9.6}, "colour_CIELAB": {"L*": 78, "a*": 1, "b*": -4, "C*": 4}, "sunlight_absorbed_by_an_opaque_piece_percent": 42, "daylight_through_a_10_nm_film_percent": 22, "width_of_hyperbolic_range_eV": 0.0, "absorption_of_a_small_sphere_in_water_um2_per_um3": {"400 to 700 nm": 12, "700 to 1350 nm": 5.0}, "mean_interband_ε2_from_800_to_2500_nm": 40}, "ground_state": {"method": "r²SCAN", "program": "dft", "energy_above_hull_meV_per_atom": 0, "magnetic_order": "none"}, "notes_on_the_results": {"notes": ["The free electrons' plasma energy is 3.43 eV (3.7 across c and 2.8 along c). The plasmon is given for light polarised across c, where the crystal conducts best. That polarisation's ε₁ first rises through zero at 0.87 eV, but with an ε₂ of 37 that is too damped to count as a plasmon. The lowest zero that is sharp, or has little loss, is the plasmon at 15.66 eV.", "For light polarised across c, the ε₂ of the transitions between bands is already over 1 at 0.3 eV, the lowest energy that is looked at, so no onset is given. A clear window, in which it stays under 1 just above the plasmon, is looked for only where the plasmon lies under 5 eV.", "At 633 nm, by axis, ε is 5.4 + 19i across c and −5.3 + 19i along c. Depending on the polarisation, it reflects 49% across c and 59% along c, a contrast of 10 points.", "The absorption of a small sphere of it in water has no strong, clear peak between 0.5 and 5 eV, but rises to 52 μm² per μm³ by 5 eV. The sphere's plasmon needs ε₁ near −3.5 and a small ε₂.", "From 1.51 eV to 2.70 eV, ε₁ is negative for one polarisation and positive for another, and that is the widest of several such stretches. But to count as hyperbolic it has to be larger in size than ε₂ in both, and no such range is 0.05 eV wide. Within that stretch it comes nearest at 1.95 eV, where ε is 5.3 + 19i across c and −5.7 + 20i along c."]}, "run_times": {"this_property": ["r²SCAN single point with independent-particle optics (6 atoms, 512 k-points, 128-point k-mesh for the optics, 119 bands, k·p interpolation between the k-points): 71 s on 4 vCPUs (AMD EPYC)."]}}